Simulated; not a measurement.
{"material": "amorphous Ge₄₄Se₂₈Te₂₈", "nominal_atomic_percent": {"Ge": 44.0, "Se": 28.0, "Te": 28.0}, "how_its_cells_were_made": "A learned potential (a NEP) cooled 6 melts of about 100 atoms (starting temperature 1200 K) at 0.7 K/ps, under 0.3 GPa, and another, PET-MAD, annealed them. VASP, in r²SCAN+rVV10 without spin, then relaxed each glass's atoms and volume at 0 K. The melts were cooled under a load, which was chosen to bring six trial glasses near their measured densities. So fast a quench leaves more disorder than a real glass has, and the composition may really crystallise or unmix.", "cell": "Number 6 of 6. One cell's values scatter about the glass's.", "atoms_in_the_cell": {"Ge": 44, "Se": 28, "Te": 28}, "structure": {"method": "A learned potential's quench, last relaxed in r²SCAN+rVV10 by our DFT code.", "cubic_cell_side_angstrom": 14.286, "positions_angstrom": {"Ge": [[3.12, 11.82, 12.53], [9.71, 2.94, 2.83], [0.13, 10.89, 11.47], [4.74, 10.82, 3.81], [1.92, 13.61, 5.43], [10.75, 10.02, 3.56], [9.64, 14.06, 13.52], [6.46, 10.22, 7.45], [0.91, 11.36, 1.23], [12.13, 3.72, 6.22], [13.57, 3.78, 10.82], [5.89, 14.28, 3.43], [3.01, 2.85, 3.12], [1.73, 13.94, 9.66], [10.5, 9.96, 7.19], [9.6, 7.99, 8.42], [9.04, 5.25, 13.83], [3.0, 6.69, 9.68], [5.23, 4.84, 12.08], [9.26, 13.45, 1.71], [1.12, 7.62, 2.98], [11.32, 0.8, 10.4], [5.95, 0.15, 11.62], [12.82, 12.73, 7.08], [5.31, 3.49, 14.22], [5.28, 13.75, 7.63], [0.56, 6.22, 9.42], [4.19, 3.52, 10.27], [0.49, 3.18, 3.39], [5.59, 3.18, 6.22], [6.95, 8.64, 10.82], [8.23, 2.65, 9.9], [3.28, 10.48, 1.76], [9.7, 10.24, 13.75], [2.41, 1.83, 11.01], [8.94, 4.01, 7.63], [14.25, 9.92, 9.0], [13.14, 10.08, 0.59], [13.17, 0.31, 3.16], [4.37, 6.27, 2.85], [3.21, 8.26, 5.78], [8.96, 11.65, 10.49], [13.44, 5.45, 3.11], [8.7, 7.61, 1.75]], "Se": [[11.71, 13.77, 12.33], [10.37, 7.15, 0.06], [0.78, 11.73, 7.55], [10.75, 0.59, 3.26], [0.6, 2.63, 12.4], [7.51, 4.7, 5.84], [3.15, 8.13, 1.31], [6.65, 11.02, 9.9], [3.98, 6.86, 11.89], [4.06, 5.0, 8.38], [2.27, 9.74, 11.94], [10.25, 2.22, 6.72], [12.5, 8.57, 2.3], [6.66, 12.04, 3.13], [13.07, 9.18, 12.7], [8.21, 12.17, 12.86], [11.41, 11.72, 0.71], [12.22, 9.82, 5.6], [5.19, 3.52, 3.78], [0.44, 3.91, 8.75], [13.55, 6.09, 11.43], [11.32, 4.52, 3.95], [5.85, 1.84, 9.57], [1.53, 9.5, 4.6], [0.03, 1.59, 1.57], [7.84, 9.67, 1.05], [3.96, 12.86, 10.56], [11.23, 3.18, 10.83]], "Te": [[3.98, 1.28, 13.14], [6.87, 0.71, 5.77], [13.95, 1.55, 5.37], [9.09, 0.04, 9.23], [13.24, 0.67, 8.74], [8.6, 11.39, 6.27], [8.28, 1.87, 12.61], [1.01, 13.1, 13.56], [14.04, 12.16, 3.49], [5.65, 8.51, 4.66], [7.8, 5.35, 11.38], [13.09, 4.93, 0.54], [3.27, 0.15, 2.97], [9.79, 8.74, 10.95], [4.93, 11.6, 0.04], [7.05, 7.59, 8.2], [3.96, 11.81, 6.1], [9.39, 7.72, 4.21], [10.89, 5.74, 8.08], [7.24, 5.4, 1.46], [2.96, 0.96, 7.48], [3.31, 8.94, 8.37], [11.81, 11.21, 9.11], [2.95, 4.39, 0.95], [10.89, 3.3, 0.26], [13.76, 7.67, 7.53], [7.22, 1.08, 1.5], [2.42, 5.93, 4.91]]}}, "density": {"method": "The volume that VASP's r²SCAN+rVV10 gave after the learned potential's quench.", "known_error": "It was about 4% under the measured density in 32 chalcogenide glasses and films.", "g_per_cm3": 5.11}, "thermal_conductivity": {"method": "Calculated by the harmonic theory of Allen and Feldman, in r²SCAN+rVV10 without spin, by our plane-wave PAW DFT code. That relaxed the cell's atoms again at its volume, to 0.003 eV/Å, and found its force constants by perturbation theory, at 300 eV and Γ. They were interpolated to 4×4×4 wavevectors. The long-ranged forces of the Born charges are left out in this cell, where the filled and empty levels at that k-point, which may be a defect's, lie within 0.5 eV, and the levels there are smeared by 0.05 eV. A mode's diffusivity sums its couplings to the others by the heat flux, and we gave that sum's delta function a Gaussian's standard deviation of 0.35 meV, which is four spacings of the lower half of the modes. The modes have Bose–Einstein statistics, and the structure is frozen at every temperature. Anharmonicity, the long free paths of sound waves, any electrons' heat and a film's interfaces are left out.", "known_error": "It usually reads low, and it failed its check on changes. For about 35 chalcogenide glasses and films at room temperature, it gave a median of about 0.75 of the measured value, and 0.6 to 1.15 for eight in ten. Most bulk selenides read about 0.7, as did Ge₂Sb₂Te₅, the best-measured film, while one laboratory's films and two Te-rich glasses mostly read high. It followed the changes among bulk Ge–Ga–Se glasses, but among like tellurides it did worse than assuming none. Other temperatures are unchecked, and many such glasses soften or crystallise below 600 K.", "at_300_k_w_per_m_k": 0.176, "along_x_y_and_z_at_300_k_w_per_m_k": [0.187, 0.185, 0.155], "by_temperature_w_per_m_k": {"100 K": 0.162, "150 K": 0.17, "200 K": 0.173, "250 K": 0.175, "300 K": 0.176, "400 K": 0.177, "500 K": 0.177, "600 K": 0.177}}, "run_times": ["r²SCAN+rVV10 relaxation, perturbation theory and Allen–Feldman sums in our DFT code (100 atoms): 930 s on 16 vCPUs (AMD EPYC)."]}